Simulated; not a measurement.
{"material": "Ag(001) on Ta₂C(01−12) (anti-CdI₂ structure)", "family": "metal films on conducting carbides and nitrides", "design": {"metal": "Ag(001)", "substrate": "Ta2C(01-12)"}, "interface": "Ag(001) on Ta₂C(01−12) (anti-CdI₂ structure)", "metal_structure": "fcc", "model": "A clean film on a clean face, at 0 K. It is strained to a common cell with at least six of its atoms to a layer, and never to a smaller one or a multiple of that, even where the two lattices match, so it usually meets the face at many different sites. The work of adhesion is the work to part them, or twice the metal's surface energy if that is less. The contact angle follows from it by the Young–Dupré equation.", "method": "r²SCAN+rVV10 with PAW at 450 eV, in the DFT code. The learned potential PET-MAD searched for the face's reconstruction and the film's placing, and DFT relaxed the lowest that it found, with the ceramic's lower half held and the film's outer layers rigid. There is no dipole correction. Each material's crystal and surface energy, and an insulator's band edges, were calculated once beforehand, and aren't among this design's timed runs.", "check_against_measurements": {"summary": "The work of adhesion was compared with published wetting, mostly read at second hand (Samsonov 1980, Xiao 1996, Nicholas 1998, Frage 2002, and others). Nearly all is of liquid drops, whose works were divided by 0.78, the median ratio of the liquids' measured tensions to the calculated surface energies. Only six pairs on these crystals were scored, too few for a verdict. Changes between Ag, Cu, Co and Ni on TiN were 0.89 J/m² off, against 1.68 for predicting none. The one change of substrate was 2.7 J/m² off, against a single doubtful angle for Co on ZrN, so the least change is supported only for a change of metal. On TiN and TiC, Ag, Cu, Co and Sn came out 0.5 to 1.2 J/m² too high. Pairs that reacted in the laboratory or were disputed were left out, though some are allowed here, such as Co on TiC. The angle was not scored, and the height is unchecked. Those six are all on the rock salt structure. Two that were found later, Cu on Mo₂C and Ag on Ti₂SnC, were missed by 0.1 and 0.2 J/m². The second was calculated to wet fully, so its value is just twice silver's surface energy. The other structures are unchecked, as are films of Sb, Bi and compounds.", "properties": {"work of adhesion": {"bar": "missed, with an error in a change of 1.30 J/m² where at most 0.45 was allowed, on 4 independent changes where 8 were needed", "least_change_taken_as_resolved": "1.5 J/m²"}}}, "caution": "Some of these results are doubtful; see the notes after them.", "work_of_adhesion_J_per_m2": 2.59, "work_to_part_J_per_m2": 2.65, "work_to_part_before_sides_relax_J_per_m2": 3.34, "work_to_part_by_PET_MAD_J_per_m2": 2.18, "given_back_as_sides_relax_J_per_m2": {"film": 0.59, "ceramic": 0.09}, "contact_angle_degrees": 0, "metal_surface_energy_J_per_m2": 1.29, "ceramic_surface_energy_mean_of_both_faces_J_per_m2": 3.46, "first_layer_above_highest_ceramic_atom_angstrom": 1.85, "first_layer_to_nearest_ceramic_atom": {"Ag–Ta": {"least_angstrom": 2.76, "mean_angstrom": 2.87, "film_atoms": 14, "film_atoms_near_the_least": 14, "near_means_within_angstrom": 0.35}, "Ag–C": {"least_angstrom": 2.36, "mean_angstrom": 3.19, "film_atoms": 14, "film_atoms_near_the_least": 3, "near_means_within_angstrom": 0.35}}, "in_the_top_angstrom_of_a_cell_of_the_bare_face": "2 Ta and 1 C", "area_angstrom2": 113.2, "film_principal_strains": [0.0016, -0.0281], "angle_as_laid_between_film_shortest_in_plane_bond_and_face_shortest_repeat_degrees": 21.4, "k_mesh": [3, 2, 1], "crystals": ["Ta₂C is indexed in P-3m1, with a = 3.103 Å, c = 4.933 Å, as DFT relaxed it. It started from the Crystallography Open Database's entry 8101059, which PET-MAD relaxed first."], "structure_relaxed_by_PET_MAD": {"cell_angstrom": [[3.103, 7.295, 0.0], [-12.411, 7.295, 0.0], [0.0, 0.0, 27.184]], "elements": ["Ta", "Ta", "Ta", "Ta", "Ta", "C", "C", "C", "C", "C", "Ta", "Ta", "Ta", "Ta", "Ta", "Ta", "Ta", "Ta", "Ta", "Ta", "C", "C", "C", "C", "C", "Ta", "Ta", "Ta", "Ta", "Ta", "Ta", "Ta", "Ta", "Ta", "Ta", "C", "C", "C", "C", "C", "Ta", "Ta", "Ta", "Ta", "Ta", "Ta", "Ta", "Ta", "Ta", "Ta", "C", "C", "C", "C", "C", "Ta", "Ta", "Ta", "Ta", "Ta", "Ta", "Ta", "Ta", "Ta", "Ta", "C", "C", "C", "C", "C", "Ta", "Ta", "Ta", "Ta", "Ta", "Ag", "Ag", "Ag", "Ag", "Ag", "Ag", "Ag", "Ag", "Ag", "Ag", "Ag", "Ag", "Ag", "Ag", "Ag", "Ag", "Ag", "Ag", "Ag", "Ag", "Ag", "Ag", "Ag", "Ag", "Ag", "Ag", "Ag", "Ag", "Ag", "Ag", "Ag", "Ag", "Ag", "Ag", "Ag", "Ag", "Ag", "Ag", "Ag", "Ag", "Ag", "Ag", "Ag", "Ag", "Ag", "Ag", "Ag", "Ag", "Ag", "Ag", "Ag", "Ag", "Ag", "Ag", "Ag", "Ag"], "positions_angstrom": [[-7.756, 12.717, 5.5], [-7.756, 5.422, 5.5], [-4.653, 5.422, 5.5], [1.553, 5.422, 5.5], [-1.55, 5.422, 5.5], [-9.307, 11.224, 5.597], [-6.204, 11.224, 5.597], [-6.204, 3.929, 5.597], [0.001, 3.929, 5.597], [-3.102, 3.929, 5.597], [-7.756, 9.789, 6.101], [-4.653, 9.789, 6.101], [-1.55, 9.789, 6.101], [-10.858, 9.789, 6.101], [-1.55, 2.494, 6.101], [-9.308, 7.457, 7.158], [-6.205, 7.457, 7.158], [-3.102, 7.457, 7.158], [0.001, 0.162, 7.158], [0.001, 7.457, 7.158], [-7.756, 13.24, 7.527], [-7.756, 5.945, 7.527], [-4.653, 5.945, 7.527], [1.552, 5.945, 7.527], [-1.551, 5.945, 7.527], [-9.308, 11.744, 7.847], [-6.205, 11.744, 7.847], [-6.205, 4.449, 7.847], [0.001, 4.449, 7.847], [-3.102, 4.449, 7.847], [-7.757, 9.426, 8.99], [-4.654, 9.426, 8.99], [-1.551, 9.426, 8.99], [-10.86, 9.426, 8.99], [-1.551, 2.131, 8.99], [-9.308, 7.919, 9.308], [-6.206, 7.919, 9.308], [-3.103, 7.919, 9.308], [0.0, 0.624, 9.308], [0.0, 7.919, 9.308], [-10.86, 6.419, 9.653], [-7.755, 6.42, 9.646], [-4.658, 6.418, 9.651], [1.55, 6.42, 9.653], [-1.55, 6.416, 9.648], [-9.315, 11.423, 10.812], [-6.204, 11.413, 10.795], [-6.205, 4.112, 10.792], [0.002, 4.112, 10.807], [-3.101, 4.115, 10.79], [-7.756, 9.926, 11.128], [-4.657, 9.921, 11.151], [-1.545, 9.914, 11.126], [-10.858, 9.922, 11.152], [-1.552, 2.615, 11.13], [-9.313, 8.402, 11.441], [-6.211, 8.398, 11.472], [-3.105, 8.397, 11.417], [0.004, 1.094, 11.464], [-0.008, 8.384, 11.469], [-7.749, 13.418, 12.727], [-7.752, 6.087, 12.619], [-4.649, 6.102, 12.666], [1.544, 6.109, 12.676], [-1.55, 6.069, 12.669], [-9.302, 11.96, 12.985], [-6.19, 11.941, 12.959], [-6.194, 4.651, 12.961], [-0.001, 4.626, 12.988], [-3.097, 4.637, 12.965], [-7.744, 10.488, 13.176], [-4.62, 10.471, 13.229], [-4.643, 3.172, 13.186], [-10.845, 10.466, 13.234], [-1.56, 3.134, 13.187], [-7.489, 13.862, 15.585], [-9.352, 15.619, 14.467], [-3.803, 12.813, 15.361], [-5.756, 15.402, 14.291], [-6.037, 17.761, 15.634], [-10.162, 13.088, 15.459], [0.06, 8.072, 14.517], [0.079, 10.825, 15.584], [-1.052, 13.396, 15.551], [-2.887, 15.509, 14.518], [-6.261, 11.314, 15.518], [2.753, 12.013, 15.402], [0.159, 15.349, 14.184], [-2.77, 10.194, 15.7], [-8.27, 12.213, 17.63], [-9.393, 14.878, 17.479], [-4.58, 10.686, 17.625], [-5.553, 13.329, 17.518], [-6.77, 15.866, 17.51], [-7.9, 18.513, 17.537], [0.386, 6.591, 17.423], [-0.782, 9.069, 17.503], [-1.826, 11.779, 17.664], [-2.931, 14.387, 17.482], [-4.097, 16.855, 17.461], [1.944, 10.104, 17.45], [0.908, 12.796, 17.497], [-0.303, 15.363, 17.451], [-7.501, 14.075, 19.646], [-8.61, 16.68, 19.646], [-3.734, 12.512, 19.646], [-4.842, 15.117, 19.646], [-5.95, 17.722, 19.646], [-10.161, 13.033, 19.646], [1.142, 8.343, 19.646], [0.034, 10.948, 19.646], [-1.074, 13.554, 19.646], [-2.182, 16.159, 19.646], [-6.393, 11.469, 19.646], [2.694, 11.99, 19.646], [1.586, 14.596, 19.646], [-2.626, 9.906, 19.646], [-8.277, 12.251, 21.684], [-9.385, 14.856, 21.684], [-4.509, 10.688, 21.684], [-5.618, 13.293, 21.684], [-6.726, 15.898, 21.684], [-7.834, 18.504, 21.684], [0.366, 6.519, 21.684], [-0.742, 9.125, 21.684], [-1.85, 11.73, 21.684], [-2.958, 14.335, 21.684], [-4.066, 16.94, 21.684], [1.918, 10.167, 21.684], [0.81, 12.772, 21.684], [-0.298, 15.377, 21.684]]}, "structure_relaxed_by_DFT": {"cell_angstrom": [[3.103, 7.295, 0.0], [-12.411, 7.295, 0.0], [0.0, 0.0, 27.184]], "elements": ["Ta", "Ta", "Ta", "Ta", "Ta", "C", "C", "C", "C", "C", "Ta", "Ta", "Ta", "Ta", "Ta", "Ta", "Ta", "Ta", "Ta", "Ta", "C", "C", "C", "C", "C", "Ta", "Ta", "Ta", "Ta", "Ta", "Ta", "Ta", "Ta", "Ta", "Ta", "C", "C", "C", "C", "C", "Ta", "Ta", "Ta", "Ta", "Ta", "Ta", "Ta", "Ta", "Ta", "Ta", "C", "C", "C", "C", "C", "Ta", "Ta", "Ta", "Ta", "Ta", "Ta", "Ta", "Ta", "Ta", "Ta", "C", "C", "C", "C", "C", "Ta", "Ta", "Ta", "Ta", "Ta", "Ag", "Ag", "Ag", "Ag", "Ag", "Ag", "Ag", "Ag", "Ag", "Ag", "Ag", "Ag", "Ag", "Ag", "Ag", "Ag", "Ag", "Ag", "Ag", "Ag", "Ag", "Ag", "Ag", "Ag", "Ag", "Ag", "Ag", "Ag", "Ag", "Ag", "Ag", "Ag", "Ag", "Ag", "Ag", "Ag", "Ag", "Ag", "Ag", "Ag", "Ag", "Ag", "Ag", "Ag", "Ag", "Ag", "Ag", "Ag", "Ag", "Ag", "Ag", "Ag", "Ag", "Ag", "Ag", "Ag"], "positions_angstrom": [[-7.756, 12.717, 5.5], [-7.756, 5.422, 5.5], [-4.653, 5.422, 5.5], [1.553, 5.422, 5.5], [-1.55, 5.422, 5.5], [-9.307, 11.224, 5.597], [-6.204, 11.224, 5.597], [-6.204, 3.929, 5.597], [0.001, 3.929, 5.597], [-3.102, 3.929, 5.597], [-7.756, 9.789, 6.101], [-4.653, 9.789, 6.101], [-1.55, 9.789, 6.101], [-10.858, 9.789, 6.101], [-1.55, 2.494, 6.101], [-9.308, 7.457, 7.158], [-6.205, 7.457, 7.158], [-3.102, 7.457, 7.158], [0.001, 0.162, 7.158], [0.001, 7.457, 7.158], [-7.756, 13.24, 7.527], [-7.756, 5.945, 7.527], [-4.653, 5.945, 7.527], [1.552, 5.945, 7.527], [-1.551, 5.945, 7.527], [-9.308, 11.744, 7.847], [-6.205, 11.744, 7.847], [-6.205, 4.449, 7.847], [0.001, 4.449, 7.847], [-3.102, 4.449, 7.847], [-7.757, 9.426, 8.99], [-4.654, 9.426, 8.99], [-1.551, 9.426, 8.99], [-10.86, 9.426, 8.99], [-1.551, 2.131, 8.99], [-9.308, 7.919, 9.308], [-6.206, 7.919, 9.308], [-3.103, 7.919, 9.308], [0.0, 0.624, 9.308], [0.0, 7.919, 9.308], [-10.86, 6.415, 9.624], [-7.757, 6.416, 9.62], [-4.656, 6.415, 9.619], [1.55, 6.416, 9.623], [-1.548, 6.412, 9.622], [-9.307, 11.419, 10.765], [-6.203, 11.413, 10.764], [-6.202, 4.115, 10.759], [0.006, 4.109, 10.777], [-3.105, 4.115, 10.756], [-7.755, 9.924, 11.086], [-4.652, 9.921, 11.105], [-1.551, 9.914, 11.087], [-10.855, 9.922, 11.118], [-1.554, 2.62, 11.091], [-9.313, 8.405, 11.42], [-6.207, 8.402, 11.441], [-3.103, 8.399, 11.409], [-0.002, 1.101, 11.435], [-0.004, 8.39, 11.446], [-7.762, 13.406, 12.668], [-7.763, 6.084, 12.588], [-4.663, 6.092, 12.634], [1.54, 6.093, 12.627], [-1.552, 6.056, 12.616], [-9.304, 11.938, 12.946], [-6.201, 11.931, 12.954], [-6.202, 4.639, 12.946], [-0.002, 4.606, 12.981], [-3.108, 4.624, 12.941], [-7.745, 10.458, 13.139], [-4.624, 10.445, 13.179], [-4.645, 3.15, 13.148], [-10.839, 10.439, 13.198], [-1.562, 3.119, 13.151], [-7.522, 13.804, 15.527], [-9.36, 15.55, 14.343], [-3.785, 12.774, 15.282], [-5.881, 15.391, 14.218], [-6.038, 17.755, 15.574], [-10.176, 13.072, 15.385], [0.034, 8.035, 14.413], [0.061, 10.806, 15.51], [-1.077, 13.377, 15.497], [-2.969, 15.463, 14.415], [-6.246, 11.283, 15.435], [2.766, 12.006, 15.316], [0.119, 15.309, 14.14], [-2.786, 10.158, 15.626], [-8.273, 12.192, 17.542], [-9.393, 14.863, 17.391], [-4.581, 10.669, 17.525], [-5.551, 13.316, 17.407], [-6.773, 15.846, 17.41], [-7.909, 18.494, 17.443], [0.382, 6.579, 17.315], [-0.785, 9.042, 17.4], [-1.827, 11.746, 17.562], [-2.932, 14.375, 17.38], [-4.098, 16.834, 17.365], [1.949, 10.084, 17.332], [0.914, 12.77, 17.39], [-0.301, 15.337, 17.377], [-7.504, 14.06, 19.51], [-8.612, 16.665, 19.51], [-3.736, 12.496, 19.51], [-4.844, 15.102, 19.51], [-5.952, 17.707, 19.51], [-10.164, 13.017, 19.51], [1.14, 8.328, 19.51], [0.032, 10.933, 19.51], [-1.077, 13.538, 19.51], [-2.185, 16.144, 19.51], [-6.396, 11.454, 19.51], [2.691, 11.975, 19.51], [1.583, 14.58, 19.51], [-2.628, 9.891, 19.51], [-8.28, 12.236, 21.547], [-9.388, 14.841, 21.547], [-4.512, 10.673, 21.547], [-5.62, 13.278, 21.547], [-6.728, 15.883, 21.547], [-7.836, 18.488, 21.547], [0.364, 6.504, 21.547], [-0.744, 9.109, 21.547], [-1.852, 11.715, 21.547], [-2.96, 14.32, 21.547], [-4.069, 16.925, 21.547], [1.915, 10.152, 21.547], [0.807, 12.757, 21.547], [-0.301, 15.362, 21.547]]}, "work_of_adhesion_is_capped": "The calculated work to part is larger than the metal's own work of cohesion, so the work of adhesion is the latter. The work to part is the interface's, and a margin of under about 0.1 J/m² doesn't settle which would break first.", "notes_on_the_results": {"warnings": ["The first layer's atoms have moved sideways against one another by 0.7 Å in rms, so that layer has turned or rearranged under the rest of the film, and the results are for that structure. In PET-MAD this placing takes 2.18 J/m² to part, against a median of 2.18 for all 16.", "In every placing that PET-MAD tried, some atom left its layer, so this interface is not abrupt."]}, "run_times": ["search of a film's placings with PET-MAD (131 atoms): 127 s on 16 vCPUs (AMD EPYC).", "r²SCAN+rVV10 relaxation of a slab, 6 runs (56 to 131 atoms): 73 to 818 s each on 16 vCPUs (AMD EPYC, Intel Xeon)."]}